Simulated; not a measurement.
{"formula": "Cu2CdB2O6", "space_group": "P2_1/c", "property": "relaxed structure and formation energy", "method": {"name": "r²SCAN", "program": "dft", "known_error": "On oxides and halides in our tests, it missed measured formation enthalpies by 0.07 eV per atom and volumes by 1% on average. Its competing phases and elements may have used any of our builds. Put on one zero, their energies agreed within 0.13 meV per atom in nine of ten, but about one magnetic run in fifty ended in another state."}, "notes": ["A learned potential took the relaxation's first steps, and DFT finished it. No distortion of lower symmetry was looked for, except any that an order of spins or orbitals brings, so the crystal may be unstable against one.", "The hull is built from a list of measured and predicted phases of these elements, in the same method. Most of those were relaxed by a learned potential and then loosely by DFT, which in a few left the potential's cell as it was.", "In our tests the cohesive energies of 22 transition metals missed by 0.4 eV per atom on average, and a compound carries its elements' errors in proportion.", "A label such as Cu1 counts that element's sites, in the structure's order.", "The formation energy is relative to fcc Cu, hcp Cd, α-rhombohedral B and O₂ molecules.", "Our list of phases has no other structure of this formula, so none was compared.", "r²SCAN can choose the wrong magnetic order, or give one to a crystal that really has none."], "caution": "Some of these results are doubtful; see the notes after them.", "structure": {"cell": {"a": 3.45, "b": 15.113, "c": 9.337, "beta": 93.67}, "sites": [["Cu", "4e", 0.1825, 0.2464, 0.1318], ["Cu", "4e", 0.1853, 0.0404, 0.6338], ["Cd", "4e", 0.2933, 0.6313, 0.6149], ["B", "4e", 0.2896, 0.6528, 0.0815], ["B", "4e", 0.3923, 0.0889, 0.1853], ["O", "4e", 0.1563, 0.5731, 0.0333], ["O", "4e", 0.1837, 0.1495, 0.734], ["O", "4e", 0.2153, 0.124, 0.0625], ["O", "4e", 0.2413, 0.7301, 0.0092], ["O", "4e", 0.4569, 0.0035, 0.2136], ["O", "4e", 0.4952, 0.6579, 0.2172]], "relaxed_in": "r²SCAN", "before_relaxation": {"source": "a measured one from the Crystallography Open Database", "space_group": "P2_1/c", "cell": {"a": 3.399, "b": 15.09, "c": 9.269, "beta": 93.18}, "sites": [["Cu", "4e", 0.1854, 0.2464, 0.1298], ["Cu", "4e", 0.1891, 0.0402, 0.6336], ["Cd", "4e", 0.2943, 0.6317, 0.6159], ["B", "4e", 0.331, 0.653, 0.075], ["B", "4e", 0.387, 0.089, 0.186], ["O", "4e", 0.169, 0.573, 0.031], ["O", "4e", 0.181, 0.149, 0.735], ["O", "4e", 0.212, 0.123, 0.061], ["O", "4e", 0.252, 0.73, 0.01], ["O", "4e", 0.437, 0.003, 0.216], ["O", "4e", 0.496, 0.658, 0.22]]}}, "values": {"formation_energy_eV_per_atom": -1.687, "energy_above_hull_meV_per_atom": 31, "cohesive_energy_eV_per_atom": 5.17, "band_gap_eV": 1.43, "gap_is_direct": false, "least_direct_gap_eV": 1.44, "density_g_per_cm3": 4.88, "volume_Å3_per_atom": 11.04, "magnetic_order": "antiferromagnetic", "kind_of_order_is_decided_in_this_method": true, "net_moment_μB_per_formula_unit": 0.0, "dimensions_of_bonding": 3, "is_polar": false, "nearest_neighbours_Å": {"B–O": 1.33, "Cu–O": 1.84, "Cd–O": 2.24}, "neighbours": {"Cu1": "5 O (4 at 1.84 to 2.19 and 1 at 2.48 Å) [distorted CuO₅ square pyramid]", "Cu2": "4 O at 1.90 to 1.96 Å [CuO₄ square, angles 80 to 99°]", "Cd": "6 O at 2.24 to 2.45 Å [CdO₆ octahedron, angles 72 to 113°]", "B1 and B2": "3 O at 1.33 to 1.42 Å", "O1": "1 B at 1.36 Å and 2 Cu at 1.95 and 1.96 Å", "O2": "2 Cu at 1.84 and 1.90 Å (119° apart) and 2 Cd at 2.24 and 2.25 Å", "O3": "1 B at 1.37 Å, 1 Cu at 1.97 Å (B–O–Cu 97°) and 2 Cd at 2.34 and 2.45 Å", "O4": "1 B at 1.35 Å, 2 Cu at 1.94 and 2.48 Å and 1 Cd at 2.32 Å", "O5": "1 B at 1.33 Å, 1 Cu at 1.94 Å (B–O–Cu 124°) and 1 Cd at 2.29 Å", "O6": "2 B at 1.41 and 1.42 Å (129° apart) and 1 Cu at 2.19 Å"}, "shortest_distances_of_other_pairs_Å": {"Cu–B": 2.53, "Cu–Cu": 2.99, "Cu–Cd": 3.18, "Cd–Cd": 3.45}, "lowest_mixture_of_other_formulas": [{"formula": "CuO", "space_group": "C2/c", "share_of_atoms": 0.364, "formation_energy_eV_per_atom": -0.771, "structure_is_from": "the Materials Project"}, {"formula": "CdB4O7", "space_group": "Pbca", "share_of_atoms": 0.364, "formation_energy_eV_per_atom": -2.412, "structure_is_from": "the Materials Project"}, {"formula": "Cd2B2O5", "space_group": "P-1", "share_of_atoms": 0.273, "formation_energy_eV_per_atom": -2.055, "structure_is_from": "the Materials Project"}], "energy_above_that_mixture_meV_per_atom": 31}, "measured": ["Measured at an unlisted temperature: a = 3.399 Å, b = 15.090 Å, c = 9.269 Å and β = 93.18° (Zeitschrift für Naturforschung B 50, 1151, 1995; COD 7209447). The relaxed volume is 2.4% larger. In the measured cell, the relaxed fractional coordinates put every atom within 0.16 Å of its measured place.", "The measured Néel temperature is 9.8 K (quoted by Hase et al., Physical Review B, 2017).", "Measured: volume 10.79 Å³/atom (diffraction)."], "notes_on_the_results": {"notes": ["Through its 5 O, Cu1 shares edges with 2 Cd and 1 B, and corners with 3 Cu (Cu–O–Cu 102 to 119°), 2 Cd and 3 B. Through its 4 O, Cu2 shares edges with 1 Cu and 1 Cd, and corners with 1 Cu (Cu–O–Cu 119°), 1 Cd and 3 B. Through its 6 O, Cd shares edges with 3 Cu and 2 Cd, and corners with 3 Cu and 4 B. Through its 3 O, B1 shares corners with 5 Cu, 1 Cd and 1 B (B–O–B 129°). Through its 3 O, B2 shares an edge with 1 Cu, and corners with 1 Cu, 3 Cd and 1 B (B–O–B 129°).", "The relaxed crystal is itself among the listed phases, one from the Materials Project, and the Materials Project or the COD lists a sample in its space group.", "The band gap is indirect, from the zone-boundary point k = (0.5, 0, 0) to Γ. The least direct gap lies at Γ. Here k is in the reciprocal axes of the conventional cell.", "Without a U, the gap in r²SCAN of a compound with moments on an open d shell can be several times too narrow."]}, "run_times": {"relaxation_and_ground_state": ["The learned potential PET-MAD, first guess at the structure, which DFT may not use (44 atoms): 14 s on 4 vCPUs (AMD EPYC).", "r²SCAN single point, 48 runs (spin-polarised): from 11 s (44 atoms, 12 k-points, light settings) to 1.8 min (44 atoms, 88 k-points) on 16 vCPUs, summing to 15 min.", "r²SCAN single point (44 atoms, 12 k-points, light settings): 29 s on 4 vCPUs (AMD EPYC).", "r²SCAN relaxation, 3 runs (44 atoms, spin-polarised): from 55 s to 78 s (both of those: 20 k-points, 5 steps) on 16 vCPUs, summing to 3.4 min.", "r²SCAN single point with band energies, 2 runs (44 atoms, 88 k-points, spin-polarised): 93 s (bands at 20 k-points) and 2.8 min (bands at 67 k-points) on 16 vCPUs (AMD EPYC).", "Together these used 6.1 vCPU-hours."]}}